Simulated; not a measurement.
{"formula": "Cs3Pb2Cl4F3", "space_group": "Imm2", "property": "effective masses", "method": {"name": "r²SCAN+rVV10 without spin–orbit coupling or phonons, as the bare bands' conductivity masses, averaged over each edge's carriers at 300 K", "program": "The DFT code and BoltzTraP2 26.3.1", "known_error": "Without spin–orbit coupling, masses in compounds of Tl, Pb, Bi, Po or At can be far off, and in our tests on two lead chalcogenides were about four times the measured ones or more."}, "notes": ["A carrier's mass is the harmonic mean over directions.", "The distance to the next band is the least at one k-point, among the states within 0.1 eV of the edge.", "Spin–orbit coupling on its heavy atoms can change the masses markedly.", "Values are capped at 50 mₑ. A heavier mass is only rough, and the interpolation's noise can make it far too light.", "Coordinates of k are in the reciprocal axes of the conventional cell.", "The remaining notes are on the crystal's structure and ground state.", "Without spin–orbit coupling, the gap in r²SCAN+rVV10 of a halide of Tl or Pb is typically about 10% too narrow.", "With spin–orbit coupling a gap in r²SCAN+rVV10 is usually too narrow, so it needn't be nearer the real one than the gap without."], "caution": "Some of these results are doubtful; see the notes after them.", "structure": {"cell": {"a": 4.717, "b": 27.496, "c": 5.755}, "sites": [["Cs", "2a", 0, 0, 0], ["Cs", "4d", 0, 0.1832, 0.0531], ["Pb", "4d", 0, 0.413, 0.0963], ["Cl", "4d", 0, 0.3069, 0.0757], ["Cl", "4d", 0, 0.4091, 0.5889], ["F", "2b", 0, 0.5, 0.152], ["F", "4d", 0, 0.0856, 0.6671]], "relaxed_in": "r²SCAN+rVV10", "starting_structure": "a calculated one from the Alexandria database"}, "values": {"electron_mass_mₑ": 0.56, "electron_masses_by_direction_mₑ": {"along c": 0.19, "along a": 8.8, "along b": "over 50"}, "electron_density_of_states_mass_mₑ": 4.7, "effective_density_of_conduction_states_at_300_K_per_cm3": 2.5e+20, "conduction_bottom_at": "zone-boundary point k = (0.5, 0, 0.5)", "distance_to_the_next_conduction_band_eV": 0.0, "hole_mass_mₑ": 0.68, "hole_masses_by_direction_mₑ": {"along c": 0.32, "along a": 0.8, "along b": "over 50"}, "hole_density_of_states_mass_mₑ": 1.3, "effective_density_of_valence_states_at_300_K_per_cm3": 3.8e+19, "valence_top_at": "zone-boundary point k = (0.5, 0, 0.5)", "distance_to_the_next_valence_band_eV": 0.33}, "ground_state": {"method": "r²SCAN+rVV10", "program": "dft", "energy_above_hull_meV_per_atom": 71, "magnetic_order": "none"}, "notes_on_the_results": {"notes": ["Electrons, whose edge lies at the zone-boundary point k = (0.5, 0, 0.5): 0.19 mₑ along c, 8.84 along a and 430 along b, with a harmonic mean of 0.56. Their density-of-states mass, with all bands and valleys, is 4.67 mₑ. At the edge's own wavevector, the next band lies 0.07 eV higher. Among the states within 0.1 eV of the edge, that vertical distance falls to zero.", "Holes, whose edge lies at the zone-boundary point k = (0.5, 0, 0.5): 0.32 mₑ along c, 0.80 along a and 57000 along b, with a harmonic mean of 0.68. Their density-of-states mass, with all bands and valleys, is 1.32 mₑ. At the edge's own wavevector, the next band lies 0.33 eV lower. Among the states within 0.1 eV of the edge, that vertical distance is no smaller.", "HSE06 puts the conduction bottom at zone-boundary point k = (0, 0.5, 0.5), so the electrons' masses may differ from these."]}, "run_times": {"this_property": ["r²SCAN+rVV10 single point with band energies, 6 runs (12 atoms, 25 k-points): from 10 s (bands at 40 k-points) to 68 s (bands at 320 k-points) on 16 vCPUs (Intel Xeon), summing to 4.0 min.", "r²SCAN+rVV10 single point with band energies (12 atoms, 25 k-points, bands at 1 k-point): 15 s on 4 vCPUs (Intel Xeon).", "BoltzTraP2, band interpolation and Boltzmann transport (12 atoms, 7 bands, 643 irreducible k-points): 13 s on 4 vCPUs (Intel Xeon).", "Together these used 66 vCPU-minutes."]}}